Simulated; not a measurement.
{"formula": "ErMgInS4", "space_group": "Imma", "property": "band gap", "method": {"name": "HSE06, without phonons or spin–orbit coupling", "program": "our DFT code", "known_error": "In our tests on six semiconductors with 4f electrons in the core, HSE06's gap was narrower than the measured one, mostly an edge of absorption, by 0.35 eV on average and by up to 0.6."}, "notes": ["Real 4f levels can lie within the gap, and absorb light below it.", "The gap with spin–orbit coupling isn't calculated, since our PAW files with 4f electrons in the core are only scalar-relativistic.", "Spin–orbit coupling, which is left out, may narrow this gap.", "The remaining notes are on the crystal's structure and ground state.", "Er is calculated as trivalent, with its 4f electrons held in the core, so their moment and levels are left out. Its PAW file is pslibrary's, regenerated with an added f projector that was set by agreement with VASP."], "values": {"band_gap_eV": 1.71, "gap_type": "direct", "valence_top_at": "Γ", "conduction_bottom_at": "Γ", "least_direct_gap_eV": 1.71, "band_gap_with_spin_orbit_eV": null}, "structure": {"cell": {"a": 7.681, "b": 7.731, "c": 10.882}, "sites": [["Er", "4a", 0, 0, 0], ["Mg", "4c", 0.25, 0.25, 0.25], ["In", "4e", 0, 0.25, 0.632], ["S", "8h", 0, 0.0211, 0.2467], ["S", "8i", 0.2426, 0.25, 0.0083]], "relaxed_in": "r²SCAN", "starting_structure": "a calculated one from the Alexandria database"}, "ground_state": {"method": "r²SCAN", "program": "our DFT code", "energy_above_hull_meV_per_atom": 18, "band_gap_eV": 1.19, "magnetic_order_without_4f_moments": "none"}, "run_times": {"this_property": ["Our DFT code, HSE06 single point with band energies (14 atoms, 48 k-points, bands at 1 k-point): 54 s on 16 vCPUs (AMD EPYC)."]}}